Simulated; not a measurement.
{"formula": "Sr2(Cl2)(SeO4)2", "space_group": "C2/m", "property": "relaxed structure and formation energy", "method": {"name": "r²SCAN", "program": "dft", "known_error": "On oxides and halides in our tests, it missed measured formation enthalpies by 0.07 eV per atom and volumes by 1% on average. Its competing phases and elements may have used any of our builds. Put on one zero, their energies agreed within 0.13 meV per atom in nine of ten, but about one magnetic run in fifty ended in another state."}, "notes": ["A learned potential took the relaxation's first steps, and DFT finished it. No distortion of lower symmetry was looked for, except any that an order of spins or orbitals brings, so the crystal may be unstable against one.", "The hull is built from a list of measured and predicted phases of these elements, in the same method. Most of those were relaxed by a learned potential and then loosely by DFT, which in a few left the potential's cell as it was.", "A label such as O1 counts that element's sites, in the structure's order.", "Our list of phases has no other structure of this formula, so none was compared.", "The gap in r²SCAN is typically 20 to 30% too narrow, by our tests."], "structure": {"cell": {"a": 11.862, "b": 6.652, "c": 7.065, "beta": 101.02}, "sites": [["Sr", "4i", 0.2042, 0, 0.3101], ["Se", "4i", 0.1386, 0, 0.7507], ["Cl", "4i", 0.4909, 0, 0.8571], ["O", "4i", 0.0022, 0, 0.7542], ["O", "4i", 0.2152, 0, 0.9683], ["O", "8j", 0.1733, 0.1948, 0.6265]], "relaxed_in": "r²SCAN", "before_relaxation": {"source": "a calculated one from the Alexandria database", "space_group": "C2/m", "cell": {"a": 12.087, "b": 6.7, "c": 7.173, "beta": 100.41}, "sites": [["Sr", "4i", 0.2017, 0, 0.3101], ["Se", "4i", 0.1393, 0, 0.7522], ["Cl", "4i", 0.4916, 0, 0.8597], ["O", "4i", 0.0026, 0, 0.7538], ["O", "4i", 0.2136, 0, 0.9702], ["O", "8j", 0.1748, 0.1964, 0.6274]]}}, "values": {"formation_energy_eV_per_atom": -1.519, "energy_above_hull_meV_per_atom": 88, "cohesive_energy_eV_per_atom": 3.94, "band_gap_eV": 2.71, "gap_is_direct": false, "least_direct_gap_eV": 2.77, "density_g_per_cm3": 3.23, "volume_Å3_per_atom": 19.54, "magnetic_order": "none", "dimensions_of_bonding": 3, "is_polar": false, "nearest_neighbours_Å": {"Se–O": 1.62, "Cl–Cl": 1.99, "Sr–O": 2.4}, "neighbours": {"Sr": "6 O at 2.40 to 2.67 Å", "Se": "4 O (1 at 1.62, 1 at 1.63 and 2 at 1.66 Å) [SeO₄ tetrahedron, angles 103 to 111°]", "Cl": "1 Cl at 1.99 Å", "O1": "1 Se at 1.62 Å and 1 Sr at 2.40 Å", "O2": "1 Se at 1.63 Å and 1 Sr at 2.44 Å", "O3": "1 Se at 1.66 Å and 2 Sr at 2.49 and 2.67 Å"}, "lowest_mixture_of_other_formulas": [{"formula": "SrSeO4", "space_group": "P2_1/c", "share_of_atoms": 0.857, "formation_energy_eV_per_atom": -1.856, "structure_is_from": "the Materials Project"}, {"formula": "Cl2", "space_group": "Cmce", "share_of_atoms": 0.143, "formation_energy_eV_per_atom": -0.108, "structure_is_from": "the Materials Project"}], "energy_above_that_mixture_meV_per_atom": 88}, "notes_on_the_results": {"notes": ["Through its 6 O, Sr shares edges with 2 Sr and 1 Se, and corners with 4 Se. Through its 4 O, Se shares an edge with 1 Sr, and corners with 4 Sr. That count leaves out Cl.", "The formation energy is relative to fcc Sr (ferromagnetic in r²SCAN, unlike the real metal; the moments lower that metal by about 8 meV per Sr atom), trigonal Se, Cl₂ molecules and O₂ molecules.", "No moments survive from a start with parallel spins.", "The band gap is indirect, from the zone-boundary point k = (1, 0, −0.5) to the zone-boundary point k = (0, 0, 0.5). The least direct gap lies at the zone-boundary point k = (1, 0, −0.5). Here k is in the reciprocal axes of the conventional cell."]}, "run_times": {"relaxation_and_ground_state": ["The learned potential PET-MAD, first guess at the structure, which DFT may not use (14 atoms): 13 s on 4 vCPUs (AMD EPYC).", "r²SCAN single point (14 atoms, 36 k-points, spin-polarised): 20 s on 4 vCPUs (Intel Xeon).", "r²SCAN relaxation, 2 runs (14 atoms): 11 s (36 k-points, 8 steps) and 12 s (180 k-points, 2 steps) on 16 vCPUs (Intel Xeon).", "r²SCAN single point with band energies, 2 runs (14 atoms, 36 k-points): 10 s (bands at 54 k-points) and 16 s (bands at 101 k-points) on 16 vCPUs (Intel Xeon).", "r²SCAN single point with band energies (14 atoms, 36 k-points, bands at 17 k-points): 20 s on 4 vCPUs (Intel Xeon).", "Together these used 17 vCPU-minutes."]}}